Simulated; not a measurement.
{"formula": "ZrS", "space_group": "P6_3/mmc", "property": "optical response and colour of a metal", "method": {"name": "r²SCAN", "program": "dft", "known_error": "In our tests on 21 metals, its reflectance near 633 nm missed the measured one by 4 percentage points in the median, but by 19 to 28 in copper, TiN and AuAl₂, and in an earlier test by 38 in VN."}, "notes": ["The spectrum is that of independent particles, without local fields or spin–orbit coupling. The free electrons' damping isn't calculated, but taken as 0.1 eV. The transitions between bands are smeared by 0.1 eV, and their lifetimes, which would smooth peaks and dips, are left out.", "A reflectance is a flat surface's at normal incidence, and the colour is that of its mirror reflection in daylight. They and ε are means over polarisations. The film is free-standing and has that mean ε, and the sunlight is AM1.5G. The sphere is far smaller than the wavelength, and a value for a range is a mean over photon energy.", "The lowest plasmon is taken as the first energy at which ε₁ rises through zero with an ε₂ under 2, or under 5 if that zero is sharp. The strongest peak of energy loss can lie far higher. Over 8 eV ε₁ often grazes zero, so the plasmon can be many eV wide, and another zero could have counted. Its energy hasn't been tested against measurement."], "structure": {"cell": {"a": 3.403, "c": 7.069}, "sites": [["Zr", "2a", 0, 0, 0], ["S", "2c", "1/3", "2/3", 0.25]], "relaxed_in": "r²SCAN", "starting_structure": "a calculated one from the Alexandria database"}, "values": {"unscreened_plasma_energy_of_free_electrons_eV": 3.76, "polarisation_of_plasmon_and_onset": "none, as they are those of the mean ε", "lowest_plasmon_eV": 20.32, "interband_onset_eV": null, "reflectance_percent": {"450 nm": 50, "550 nm": 51, "633 nm": 54, "650 nm": 55}, "permittivity_at_633_nm": {"ε1": -2.6, "ε2": 18}, "interband_ε2": {"0.5 eV": 48, "0.75 eV": 40, "1 eV": 34, "1.25 eV": 28, "1.5 eV": 24, "2 eV": 17, "3 eV": 8.6, "5 eV": 6.1}, "plasmonic_quality_−ε1/ε2_at_633_nm": 0.14, "colour_CIELAB": {"L*": 77, "a*": 0, "b*": 2, "C*": 2}, "sunlight_absorbed_by_an_opaque_piece_percent": 44, "daylight_through_a_10_nm_film_percent": 27, "width_of_hyperbolic_range_eV": 0.0, "absorption_of_a_small_sphere_in_water_um2_per_um3": {"400 to 700 nm": 19, "700 to 1350 nm": 5.7}, "mean_interband_ε2_from_800_to_2500_nm": 34}, "ground_state": {"method": "r²SCAN", "program": "dft", "energy_above_hull_meV_per_atom": 104, "magnetic_order": "none"}, "notes_on_the_results": {"notes": ["The mean ε₁ first rises through zero at 3.15 eV, but with an ε₂ of 8.1 that is too damped to count as a plasmon. The lowest zero that is sharp, or has little loss, is the plasmon at 20.32 eV.", "Up to 8 eV, the mean ε₂ of the transitions between bands has a local peak of 9.1 at 6.8 eV. It is already over 1 at 0.3 eV, the lowest energy that is looked at, so no onset is given. A clear window, in which it stays under 1 just above the plasmon, is looked for only where the plasmon lies under 5 eV.", "At 633 nm, by axis, ε is −3.7 + 21i across c and −0.34 + 13i along c. Depending on the polarisation, it reflects 58% across c and 47% along c, a contrast of 11 points.", "Between 0.5 and 5 eV, a small sphere of it in water absorbs with its most prominent peak at 4.40 eV, where its cross-section for each volume is 51 μm² per μm³ and ε is −0.06 + 5.0i for the polarisation that absorbs most. The sphere's plasmon needs ε₁ near −3.5 and a small ε₂.", "From 2.05 eV to 4.41 eV, ε₁ is negative for one polarisation and positive for another, and that is the widest of several such stretches. But to count as hyperbolic it has to be larger in size than ε₂ in both, and no such range is 0.05 eV wide. Within that stretch it comes nearest at 2.88 eV, where ε is −4.1 + 9.2i across c and 3.6 + 8.1i along c.", "The remaining notes are on the crystal's structure and ground state.", "The crystal lies 104 meV per atom above another structure of this formula, one built by analogy with a form of HfS, in space group P-6m2."]}, "run_times": {"this_property": ["r²SCAN single point with independent-particle optics (4 atoms, 1,014 k-points, 52 bands, k·p interpolation between the k-points): 25 s on 4 vCPUs (AMD EPYC)."]}}